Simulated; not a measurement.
{"formula": "La3YAu4", "space_group": "P4/mmm", "property": "orbital make-up of the electronic states", "method": {"name": "r²SCAN, with Löwdin's projections of the states", "program": "our DFT code", "known_error": "In our tests on 61 crystals, our DFT code and VASP agreed within 0.05 eV on a centre and 1 point on a share nine times in ten, but another choice of orbitals often changes a share by 10 to 60% of itself, and typically moves a centre by 0.1 eV, or by 0.3 for an early metal's d and 0.7 for a metal's p."}, "notes": ["Our DFT code projects the states on free atoms' orbitals, made orthogonal by Löwdin's method, and our own script averages over energy, so counts and shares are approximate.", "A shell's centre is the mean energy of the middle 80% of its filled states, over all its element's atoms, and its marks are the means around their 10% and 90% points. Its count includes its share of the bonds, so a formally empty shell has one too.", "Energies are from the Fermi level, and states are counted down to −12 eV, or −17 for La 5d and Y 4d. A shell may have gaps between its marks, so its centre is a mean and needn't be a level. Weight in a distant band can pull a mark far out, and the centre too.", "Densities of states are of both spins, and are converged to about 5%, except beside narrow peaks and in dips. Those at the Fermi level are averaged over about 0.1 eV, so beside a steep edge they take in its tail.", "The rest of the states lies in shells that aren't named, such as most elements' outer s, or in no orbital, as between the atoms. Most metals' empty p shells aren't projected on, so their neighbours' counts and shares take in part of that weight.", "The d shells of La and Y are wide enough to take in part of the neighbours' states, so their weight in the filled states and at the Fermi level can be too high.", "The f shell of La is empty in the free atom, so its count is mixed in from other states, and its weight in the filled states and at the Fermi level depends much on the projection.", "These states are calculated without spin–orbit coupling, which would split Au 5d."], "values": {"filled_shells": {"La 5d": {"electrons_per_atom": 2.2, "centre_eV": -2.36, "lower_mark_eV": -5.4, "upper_mark_eV": -0.2}, "La 4f": {"electrons_per_atom": 0.2, "centre_eV": -1.99, "lower_mark_eV": -5.1, "upper_mark_eV": -0.1}, "Y 4d": {"electrons_per_atom": 2.0, "centre_eV": -2.65, "lower_mark_eV": -5.5, "upper_mark_eV": -0.3}, "Au 5d": {"electrons_per_atom": 9.6, "centre_eV": -4.89, "lower_mark_eV": -5.4, "upper_mark_eV": -4.1}}, "states_at_the_fermi_level_per_eV_per_atom": 0.74, "mean_states_per_eV_per_atom_in_ranges_from_the_fermi_level": {"−1.5 to 0 eV": 0.6, "−0.3 to 0 eV": 0.76, "0 to 0.3 eV": 0.81, "0 to 1.5 eV": 1.2}, "shares_at_the_fermi_level_percent": {"La 5d": 51, "Y 4d": 12, "La 4f": 7, "Au 5d": 6, "the rest": 24}, "states_at_the_fermi_level_per_eV_per_atom_of_its_element": {"La 5d": 1.01, "La 4f": 0.13, "Y 4d": 0.74, "Au 5d": 0.09}}, "structure": {"cell": {"a": 3.706, "c": 15.04}, "sites": [["La", "1a", 0, 0, 0], ["La", "2g", 0, 0, 0.256], ["Y", "1b", 0, 0, 0.5], ["Au", "2h", 0.5, 0.5, 0.1272], ["Au", "2h", 0.5, 0.5, 0.391]], "relaxed_in": "r²SCAN", "starting_structure": "a calculated one from the Alexandria database"}, "ground_state": {"method": "r²SCAN", "program": "our DFT code", "energy_above_hull_meV_per_atom": 63, "magnetic_order": "none"}, "notes_on_the_results": {"notes": ["Within 1.5 eV of the Fermi level the density of states, per eV and atom and averaged over about 0.1 eV, is highest (2.46) at the upper end of that range. Within 1.5 eV of the Fermi level it is lowest (0.26) at the lower end of that range."]}, "run_times": {"this_property": ["Our DFT code, r²SCAN single point with density of states (8 atoms, 300 k-points, 1,620-point k-mesh for the density of states): 12 s on 16 vCPUs (AMD EPYC)."]}}